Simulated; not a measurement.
{"formula": "GaSb", "space_group": "F-43m", "property": "a dopant's or impurity's charge states, levels and formation energy", "of": {"defect": "Ge on Sb's site"}, "series": ["Guests on Sb's site in GaSb (F-43m)", "Ge on Sb's site in different crystals"], "results": {"r²SCAN+rVV10": {"method": {"name": "r²SCAN+rVV10 supercell at one k-point, searched from several starting structures in PBEsol, corrected for its size, and set against HSE06's band edges, with the energies of the states that are stable or nearly so from a larger supercell of 128 atoms at four k-points", "program": "VASP 6.6.1 for the supercells and the alignment of the band edges, and our DFT code for the host's permittivities, gap in HSE06 and competing phases, with our own scripts for the search, the relaxations and the size correction", "known_error": "As it's run here, 23 levels of single acceptors were 0.20 eV from measured ones on average, or 48% of their mean depth, and mostly too deep. It gave no value for 1 more, which may be the harder ones. The tests of the method as it's run here weren't blind: the calculation, and our rules for which values count, were refined after results on those cases had been seen, though nothing was fitted to them. With earlier builds and no larger supercell, a blind test missed our pass mark on 15 acceptors, whose depths were 0.20 eV from measured ones on average (75% of the mean depth), and mostly too large. Formation energies were checked only for 8 interstitial 3d metals in Si, and were 0.43 eV (16%) from measured ones on average, and mostly too low.", "formation_energies": "They are VASP's, all raised by 0.02 eV, which is our DFT code's difference from it on single points at a charge of −1, each with its own elements. That is because VASP's PAW files here are lighter."}, "values": {"host_band_gap_in_HSE06_eV": 0.88, "stable_charges": [0, -1], "transition_levels": [{"charges": "0/-1", "rests_on": "a hydrogen-like model with r²SCAN's band mass", "above_valence_band_eV": 0.02, "below_conduction_band_eV": 0.86, "kind": "shallow acceptor"}], "formation_energy_with_fermi_level_at_valence_band_top_eV": {"0": 0.35, "-1": 0.36}, "formation_energy_with_fermi_level_in_mid_gap_eV": -0.08, "growth_for_these_energies": {"favours_the_defect": "most", "chemical_potentials_from_elements_at_0_K_eV": {"Ge": 0.0, "Sb": -0.42}, "in_equilibrium_with": ["elemental Ga", "elemental Ge"]}}, "bader_charges": {"method": "Bader's partition of r²SCAN+rVV10's density in our DFT code, on VASP's structures and spins, in units of e. They are usually much smaller than formal charges.", "by_the_cell's_charge": {"−1": {"guest": -0.36, "atom_that_it_replaces": -0.37, "nearest_neighbours": [{"element": "Ga", "count": 4, "mean_charge": 0.36, "in_the_perfect_crystal": 0.37}]}}}, "second_code": {"method": "Our DFT code repeated the stable states in r²SCAN+rVV10 as single points on VASP's structures and spins, with its own PAW files and its own energies of the elements. It then searched each for a lower electronic state, with the spin free and the atoms held. The structures, the band edges, any change in a larger supercell and any hydrogen-like estimate are taken from the first calculation, so those aren't checked.", "formation_energy_from_the_elements_in_mid_gap": {"VASP_eV": 0.31, "dft_eV": 0.34, "difference_as_percent": 8.0}, "search_by_charge": {"−1": "It found no state more than 0.05 eV lower."}}}, "HSE06": {"method": {"name": "HSE06 supercell at one k-point, with the atoms relaxed from where r²SCAN+rVV10 left them after a search in PBEsol, and corrected for its size, with r²SCAN+rVV10's changes of energy in a larger supercell of 128 atoms at four k-points", "program": "Our DFT code, after the semilocal runs in VASP 6.6.1, with our own scripts for the search, the relaxations and the size correction", "known_error": "As it's run here, 22 levels of single acceptors were 0.12 eV from measured ones on average, or 29% of their mean depth. It gave no value for 2 more, which may be the harder ones. The tests of the method as it's run here weren't blind: the calculation, and our rules for which values count, were refined after results on those cases had been seen, though nothing was fitted to them."}, "values": {"host_band_gap_eV": 0.88, "stable_charges": [0, -1], "transition_levels": [{"charges": "0/-1", "rests_on": "a hydrogen-like model with r²SCAN's band mass", "above_valence_band_eV": 0.02, "below_conduction_band_eV": 0.86, "kind": "shallow acceptor"}]}}, "DD-RSH-CAM": {"method": {"name": "DD-RSH-CAM supercell at one k-point, with the atoms relaxed from where r²SCAN+rVV10 left them after a search in PBEsol, and corrected for its size, with r²SCAN+rVV10's changes of energy in a larger supercell of 128 atoms at four k-points", "program": "Our DFT code, after the semilocal runs in VASP 6.6.1, with our own scripts for the search, the relaxations and the size correction", "known_error": "As it's run here, 20 levels of single acceptors were 0.53 eV from measured ones on average, or 122% of their mean depth, and mostly too deep. We count that as a miss. It gave no value for 4 more, which may be the harder ones. The tests of the method as it's run here weren't blind: the calculation, and our rules for which values count, were refined after results on those cases had been seen, though nothing was fitted to them."}, "values": {"host_band_gap_eV": 1.01, "stable_charges": [0, -1], "transition_levels": [{"charges": "0/-1", "rests_on": "a hydrogen-like model with r²SCAN's band mass", "above_valence_band_eV": 0.02, "below_conduction_band_eV": 1.0, "kind": "shallow acceptor"}]}}}, "agreement": "The functionals r²SCAN+rVV10, HSE06 and DD-RSH-CAM agree that this defect can turn negative (an acceptor level), and that it is stable at a charge of 0 and −1. A level counts here however deep it is, and needn't dope the crystal. The one level that can be compared is (0/−1): r²SCAN+rVV10, HSE06 and DD-RSH-CAM make it shallow by the same hydrogen-like model, and differ by under 1% of the gap. These results aren't independent: the hybrids start from r²SCAN+rVV10's structures and spins, or from each other's, and try no other charge, and r²SCAN+rVV10 takes HSE06's band edges.", "formation_energy_from_the_elements_in_mid_gap": {"about": "The guest comes from its element at 0 K, and any atom that it replaces returns to its own, so no compound limits their chemical potentials. The Fermi level is in the middle of HSE06's gap, and each method has its own lowest charge there. The elements have r²SCAN's structures and magnetic orders in each method, but for weak moments and moves worth under 0.05 eV, and any change that r²SCAN found in a larger supercell is added in each. Unless it's noted otherwise, the r²SCAN and rev-vdW-DF2 values are VASP's, shifted by our DFT code's difference from it on single points in r²SCAN. The HSE06 value comes from the same code and supercells as its levels, with no dispersion forces. The rev-vdW-DF2 value comes from single points in VASP on r²SCAN's structures and spins, at each charge within 0.5 eV of the lowest in r²SCAN. HSE06's and rev-vdW-DF2's formation energies haven't been checked against measurements.", "r²SCAN+rVV10": {"program": "VASP, shifted towards our DFT code", "charge": -1, "energy_eV": 0.34}, "HSE06": {"program": "our DFT code", "charge": -1, "energy_eV": 0.35, "by_charge_with_fermi_level_at_valence_band_top_eV": {"−1": 0.79}}, "rev-vdW-DF2": {"program": "VASP, shifted towards our DFT code", "charge": -1, "energy_eV": 0.08}, "agreement": {"on_the_sign": "too near zero to tell", "spread_eV": 0.27, "spread_as_percent_of_the_mean_size": 105}}, "explaining_quantities": {"about": "These are for the first supercell, and the charges that came out stable, except those whose energy is only an estimate. Each functional relaxes from the last one's structure, and stops once it's predicted to gain under 8 meV more (16 in r²SCAN, after its first step), so distances may be a few hundredths of an Å off its own minimum, or still the last one's. One k-point can split bonds that should be equal, by as much as 6% for a soft centre in a narrow gap, and so a splitting of that size doesn't show a real distortion. A guest's move off its site may be false too. Orbitals are Kohn–Sham ones at the supercell's one k-point, which misses the band edges, and count from that functional's own valence-band top with no correction for the cell's charge, so they aren't transition levels. The nearest atoms needn't all be bonded.", "host_band_edges_on_r²SCAN+rVV10's_structure_with_the_mean_potentials_aligned": {"r²SCAN+rVV10": {"valence_band_top_eV": 0.0, "conduction_band_bottom_eV": 0.5}, "HSE06": {"valence_band_top_eV": -0.2, "conduction_band_bottom_eV": 0.67}}, "host_static_permittivity_in_r²SCAN_principal_values": [16.3, 16.3, 16.3], "r²SCAN+rVV10": {"moments_and_shares": "within VASP's atomic spheres", "nearest_atoms_of_the_replaced_atom_Å": {"Ga": [2.64, 2.64, 2.64, 2.64]}, "by_charge": {"-1": {"no_atom_moved_in_this_functional": true, "nearest_atoms_Å": {"Ga": [2.46, 2.46, 2.46, 2.46]}, "guest_off_its_site_Å": 0.02, "largest_move_of_a_host_atom_Å": 0.19, "the_cell's_moment_μB": 0, "highest_filled_orbital": {"eV": -0.07, "percent_on_the_guest": 4}, "lowest_empty_orbital": {"eV": 1.22, "percent_on_the_guest": 1}}}}, "HSE06": {"moments_and_shares": "Hirshfeld's and Voronoi's, in our DFT code", "nearest_atoms_of_the_replaced_atom_Å": {"Ga": [2.64, 2.64, 2.64, 2.64]}, "by_charge": {"-1": {"no_atom_moved_in_this_functional": true, "nearest_atoms_Å": {"Ga": [2.46, 2.46, 2.46, 2.46]}, "guest_off_its_site_Å": 0.02, "largest_move_of_a_host_atom_Å": 0.19, "the_cell's_moment_μB": 0, "highest_filled_orbital": {"eV": -0.13, "percent_on_the_guest": 3}, "lowest_empty_orbital": {"eV": 1.63, "percent_on_the_guest": 1}}}}, "DD-RSH-CAM": {"moments_and_shares": "Hirshfeld's and Voronoi's, in our DFT code", "nearest_atoms_of_the_replaced_atom_Å": {"Ga": [2.64, 2.64, 2.64, 2.64]}, "by_charge": {"-1": {"no_atom_moved_in_this_functional": true, "nearest_atoms_Å": {"Ga": [2.46, 2.46, 2.46, 2.46]}, "guest_off_its_site_Å": 0.02, "largest_move_of_a_host_atom_Å": 0.19, "the_cell's_moment_μB": 0, "highest_filled_orbital": {"eV": -0.1, "percent_on_the_guest": 3}, "lowest_empty_orbital": {"eV": 1.64, "percent_on_the_guest": 1}}}}}, "structure": {"host": {"relaxed_in": "r²SCAN+rVV10", "relaxed_by": "our DFT code", "cell": {"a": 6.105}, "sites": [["Ga", "4a", 0, 0, 0], ["Sb", "4c", 0.25, 0.25, 0.25]], "starting_structure": "a calculated one from the Materials Project"}, "defect_in_r²SCAN+rVV10": {"supercell_vectors_Å": [[9.157, 0.0, -9.157], [0.0, 9.157, -9.157], [9.157, 9.157, 0.0]], "the_16_nearest_atoms_from_the_guest_by_charge_Å": {"-1": [["Ga", 1.43, 1.4, -1.43], ["Ga", -1.44, 1.4, 1.42], ["Ga", 1.41, -1.44, 1.41], ["Ga", -1.41, -1.44, -1.41], ["Sb", -0.03, 3.01, 3.02], ["Sb", 3.03, 3.01, -0.03], ["Sb", -3.03, 3.01, 0.02], ["Sb", 0.03, 3.01, -3.03], ["Sb", 3.03, -0.05, 3.02], ["Sb", -3.02, -0.05, -3.03], ["Sb", -3.04, -0.01, 3.03], ["Sb", 0.01, -3.05, 3.03], ["Sb", 3.03, 0.0, -3.04], ["Sb", -3.03, -3.05, -0.02], ["Sb", 3.03, -3.05, 0.01], ["Sb", -0.01, -3.05, -3.03]]}}}, "notes": {"on all the methods": ["Charges from +1 to −1 were calculated, in a supercell of 54 atoms whose images lie 12.9 Å apart. There, at one mean-value k-point, away from Γ, VASP relaxed twelve defect structures with PBEsol, and then, with r²SCAN+rVV10, the best at each charge that the defect held. A relaxation stops, often at its first step in the second functional, once it is predicted to gain under 4 meV more in the first or 8 meV in the second (16 after its first step), and that gain is counted. One that runs out of steps may have up to 50 meV left. The size correction (after Kumagai and Oba) uses a static permittivity of 16.3. Across a direct gap of only 0.53 eV that permittivity may be too large, and so the correction too small. Of the structures in PBEsol, 4 began from random distortions, at a charge of −1. Where PBEsol left other forms near the best there, the lowest few were relaxed in r²SCAN+rVV10 too. That stage found no clearly lower state that is counted.", "At a charge of −1, it has 4 Ga at 2.46 Å, where Sb had 4 Ga at 2.64 Å.", "Only the nearest neighbours are listed, so longer bonds may be left out.", "Every value leaves out spin–orbit coupling, which in r²SCAN+rVV10 narrows the host's gap by 0.22 eV (42%).", "The host was relaxed with its symmetry kept. On a coarser k-mesh that both codes took, VASP's gap with the supercell's PAW files differs from our DFT code's in HSE06 by +0.007 eV (+0.8%), and in DD-RSH-CAM by +0.060 eV (+5.9%). The conduction-band bottom is set by our DFT code's gap, so depths below it from VASP's cells would change by as much against VASP's own.", "DD-RSH-CAM's share of exact exchange comes from the electronic permittivity in r²SCAN, and wasn't made self-consistent. Fitted to the screening in the random-phase approximation on r²SCAN's bands, its inverse range is 1.16 Å⁻¹.", "The search can still miss a lower structure. In 91 settled defects of a random sample, twelve further random starting structures at each charge that they held lowered the least energy at some Fermi level by over 0.1 eV in 11, in r²SCAN's first supercell. The median of those falls was 0.4 eV (17% of the gap), and the largest 1.9 eV. Counting unstable charges too, 27 of 424 states fell by over 0.1 eV. This record's values include no such further random structures.", "To scale any error here, 0.1 eV is 11% of this crystal's gap in HSE06. The tests and other runs of ours that the methods' notes cite mostly used earlier builds of the programs."], "on r²SCAN+rVV10": ["Aligned by the mean electrostatic potential, HSE06's valence-band top lies 0.20 eV below r²SCAN+rVV10's, and its conduction-band bottom 0.18 eV above r²SCAN+rVV10's, whose gap is 0.50 eV with the supercell's settings. Unless it is said below, a deep level stays put while those edges move, so its depth changes by that edge's shift.", "With r²SCAN+rVV10, VASP also relaxed the states that are stable or nearly so in a larger supercell, of 128 atoms whose images lie 17.3 Å apart, and corrected them likewise. That changed their energies by 0.00 eV at −1. In that cell they and the perfect crystal were last relaxed with four k-points in place of one, which by itself changed their energies by up to 0.01 eV. The results include those changes, while the structures are the first cell's. Any other charge takes the change of the nearest one that was repeated. Counting from the valence-band top, the first cell alone gave (0/−1) shallow, about 0.016 eV from the valence-band top by a hydrogen-like model.", "The level (0/−1) is shallow: no deeper state of its hole was found by a search that began in PBEsol, and a hydrogen-like model with a calculated band mass of 0.31 free-electron masses binds it by roughly 0.016 eV.", "With the Fermi level less than 0.52 eV below the conduction-band bottom its energy is below zero, so it would form until it had pushed the Fermi level back.", "The chemical potentials rest on energies at 0 K in r²SCAN+rVV10, by our DFT code, of the elements, the host and any competing phases, each relaxed within its symmetry and searched for lower magnetic states in small cells. Those phases were picked from lists of known and predicted crystals by earlier calculations and learned potentials' estimates, so one may have been missed. Unmeasured cells that seem to be only the host with a little of the guest weren't counted."], "on HSE06": ["Our DFT code then relaxed the perfect cell and two of the defect's structures in HSE06, on the same lattice but without dispersion forces. The perfect cell's atoms hardly moved. The valence-band top is the perfect cell's highest level, moved by HSE06's step from its k-point to the true top, and the gap of 0.9 eV is HSE06's by our DFT code.", "At each structure's end our DFT code searched for a lower electronic state, with the net spin free. The atoms were held in that search, so it can miss a state that is lower only once they have moved. For the states that count it found none more than 0.03 eV lower.", "With r²SCAN+rVV10, VASP also relaxed the states that are stable or nearly so in a larger supercell, of 128 atoms whose images lie 17.3 Å apart, and corrected them likewise. That changed their energies by 0.00 eV at −1. In that cell they and the perfect crystal were last relaxed with four k-points in place of one, which by itself changed their energies by up to 0.01 eV. HSE06 wasn't run in that cell, and its energies at those charges are given the same changes. Any other charge takes the change of the nearest one that was repeated.", "As the Fermi level rises through the gap, the defect's charge goes from 0 to −1. (0/−1) is shallow: no deeper state of its hole was found, and a hydrogen-like model with a calculated band mass of 0.31 free-electron masses binds it by roughly 0.016 eV. No positive state was found to be stable in the gap.", "Counting from the valence-band top, the study from r²SCAN+rVV10's energies, in the same gap, has (0/−1) shallow, about 0.016 eV from the valence-band top by a hydrogen-like model.", "In HSE06 some of the charge is in a band at a charge of 0, so that state is left out.", "The defect's own relaxation in HSE06 gained 0.00 eV at −1.", "These further numbers aren't settled. A state at a charge of 0 isn't counted, since some of the charge is in a band. If it is counted, then by HSE06's own states, at 0 and −1, (0/−1) lies 0.04 eV above the valence-band top. The energy of so spread a hole depends on the cell. At its one k-point, the perfect crystal's highest filled level lies 0.20 eV below the valence-band top, and the hole gains up to 0.09 eV by exchange with itself.", "A shallow level's depth isn't the hybrid's own, since the model takes the mass and permittivity that the study in r²SCAN used."], "on DD-RSH-CAM": ["Our DFT code then relaxed the perfect cell and two of the defect's structures in DD-RSH-CAM, on the same lattice but without dispersion forces. The perfect cell's atoms hardly moved. The valence-band top is the perfect cell's highest level, moved by DD-RSH-CAM's step from its k-point to the true top, and the gap of 1.0 eV is DD-RSH-CAM's by our DFT code. DD-RSH-CAM's share of exact exchange falls from 100% at short range to 7% at long range, which is the inverse of the crystal's electronic permittivity, and is half way between at 0.4 Å.", "At each structure's end our DFT code searched for a lower electronic state, with the net spin free. The atoms were held in that search, so it can miss a state that is lower only once they have moved. For the states that count it found none more than 0.03 eV lower.", "With r²SCAN+rVV10, VASP also relaxed the states that are stable or nearly so in a larger supercell, of 128 atoms whose images lie 17.3 Å apart, and corrected them likewise. That changed their energies by 0.00 eV at −1. In that cell they and the perfect crystal were last relaxed with four k-points in place of one, which by itself changed their energies by up to 0.01 eV. DD-RSH-CAM wasn't run in that cell, and its energies at those charges are given the same changes. Any other charge takes the change of the nearest one that was repeated.", "As the Fermi level rises through the gap, the defect's charge goes from 0 to −1. (0/−1) is shallow: no deeper state of its hole was found, and a hydrogen-like model with a calculated band mass of 0.31 free-electron masses binds it by roughly 0.016 eV. No positive state was found to be stable in the gap.", "Counting from the valence-band top, the study from r²SCAN+rVV10's energies, in HSE06's gap of 0.9 eV, has (0/−1) shallow, about 0.016 eV from the valence-band top by a hydrogen-like model.", "In DD-RSH-CAM some of the charge is in a band at a charge of 0, so that state is left out.", "The defect's own relaxation in DD-RSH-CAM gained 0.00 eV at −1.", "These further numbers aren't settled. A state at a charge of 0 isn't counted, since some of the charge is in a band. If it is counted, then by DD-RSH-CAM's own states, at 0 and −1, (0/−1) lies 0.10 eV above the valence-band top. The energy of so spread a hole depends on the cell. At its one k-point, the perfect crystal's highest filled level lies 0.17 eV below the valence-band top, and the hole gains up to 0.11 eV by exchange with itself.", "A shallow level's depth isn't the hybrid's own, since the model takes the mass and permittivity that the study in r²SCAN used."]}, "run_times": ["HSE06 single point, with a search for lower states, in our DFT code (54 atoms): 175 s on 8 vCPUs (AMD EPYC).", "HSE06 relaxation, with a search for lower states, in our DFT code, 3 runs (54 atoms): 77 to 284 s each on 8 vCPUs (AMD EPYC).", "HSE06 band edges of the host in our DFT code (2 atoms): 7 s on 16 vCPUs (AMD EPYC).", "DD-RSH-CAM single point, with a search for lower states, in our DFT code (54 atoms): 216 s on 8 vCPUs (AMD EPYC).", "DD-RSH-CAM relaxation, with a search for lower states, in our DFT code, 3 runs (54 atoms): 134 to 294 s each on 8 vCPUs (AMD EPYC).", "DD-RSH-CAM band edges of the host in our DFT code (2 atoms): 6 s on 16 vCPUs (AMD EPYC).", "HSE06 single point of a reference in our DFT code, 2 runs (2 atoms): 16 to 18 s each on 8 vCPUs (AMD EPYC).", "r²SCAN+rVV10 single point, with a search for lower states, in our DFT code, 2 runs (54 atoms): 44 to 55 s each on 8 vCPUs (AMD EPYC).", "r²SCAN+rVV10 single point of a reference in our DFT code, 2 runs (2 atoms): 5 s each on 8 vCPUs (Intel Xeon)."]}